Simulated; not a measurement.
{"formula": "Ba2MnWO6", "space_group": "Fm-3m", "property": "infrared spectrum", "method": {"name": "PBEsol+U (U = 3.9 eV on Mn and 6.2 eV on W), from the harmonic vibrations at Γ and the Born charges", "program": "dft", "known_error": "In our tests of r²SCAN on 200 measured infrared and Raman lines of 41 crystals, half of the frequencies were within 1.6% and nine in ten within 7%, soft ones worst, but no intensity was compared with a measurement; none of those tests was in PBEsol+U."}, "notes": ["By symmetry, the optical modes are A1g + Eg + 2T2g, seen in Raman spectra alone; 4T1u, seen in infrared spectra alone; and T1g + T2u, seen in neither.", "The magnetic order has less symmetry than the atoms, and the modes are averaged over its domains, so any splitting that it causes is left out.", "The lines are at their harmonic, transverse frequencies. Stability away from Γ wasn't calculated. Intensities are areas, averaged over directions and for a mole of the formula as it's written. A relative one has the largest as 100, and is null where symmetry forbids the line. Only the main shares of the kinetic energy are given. A line with no motion named may still stretch bonds.", "The values leave out spin–orbit coupling.", "The remaining notes are on the crystal's structure and ground state.", "In our tests on oxides of divalent Mn or Ni, the gap in r²SCAN with a U was mostly too narrow, by up to 1.8 eV.", "r²SCAN+U can choose the wrong magnetic order, or give one to a crystal that really has none."], "caution": "Some of these results are doubtful; see the notes after them.", "structure": {"cell": {"a": 8.222}, "sites": [["Ba", "8c", 0.25, 0.25, 0.25], ["Mn", "4a", 0, 0, 0], ["W", "4b", 0.5, 0.5, 0.5], ["O", "24e", 0.2656, 0, 0]], "relaxed_in": "r²SCAN+U (U = 1.7 eV on Mn and 3 eV on W)", "starting_structure": "a calculated one from the Materials Project"}, "values": {"infrared_active_lines": 4, "strongest_line_cm-1": 579, "its_intensity_km_per_mol": 4075, "total_intensity_km_per_mol": 10689, "highest_polar_longitudinal_frequency_cm-1": 706, "lines": [{"frequency_cm-1": 36, "symmetry": "T1g", "relative_intensity": null, "raman_active": false, "kinetic_energy": "O 100%", "motion": "turns WO₆ groups"}, {"frequency_cm-1": 104, "symmetry": "T2g", "relative_intensity": null, "raman_active": true, "kinetic_energy": "Ba 100%"}, {"frequency_cm-1": 108, "symmetry": "T1u", "relative_intensity": 35, "raman_active": false, "kinetic_energy": "Ba 53%, O 24%, W 22%"}, {"frequency_cm-1": 188, "symmetry": "T1u", "relative_intensity": 67, "raman_active": false, "kinetic_energy": "Mn 76%, O 22%", "motion": "stretches Mn–O"}, {"frequency_cm-1": 205, "symmetry": "T2u", "relative_intensity": null, "raman_active": false, "kinetic_energy": "O 100%", "motion": "bends WO₆ groups"}, {"frequency_cm-1": 284, "symmetry": "T1u", "relative_intensity": 60, "raman_active": false, "kinetic_energy": "W 44%, O 42%", "motion": "bends WO₆ groups"}, {"frequency_cm-1": 400, "symmetry": "T2g", "relative_intensity": null, "raman_active": true, "kinetic_energy": "O 100%", "motion": "bends WO₆ groups"}, {"frequency_cm-1": 568, "symmetry": "Eg", "relative_intensity": null, "raman_active": true, "kinetic_energy": "O 100%", "motion": "stretches W–O antisymmetrically"}, {"frequency_cm-1": 579, "symmetry": "T1u", "relative_intensity": 100, "raman_active": false, "kinetic_energy": "O 96%", "motion": "stretches W–O antisymmetrically"}, {"frequency_cm-1": 814, "symmetry": "A1g", "relative_intensity": null, "raman_active": true, "kinetic_energy": "O 100%", "motion": "stretches W–O symmetrically"}]}, "measured": ["The measured highest zone-centre phonon that isn't an LO mode is 810 cm⁻¹ (quoted by Andrews et al., Dalton Transactions, 2015).", "A measured frequency includes anharmonicity, which a harmonic one leaves out, and a mode that the measurement doesn't see can lie higher."], "ground_state": {"method": "r²SCAN+U", "program": "dft", "energy_above_hull_meV_per_atom": 0, "magnetic_order": "antiferromagnetic"}, "notes_on_the_results": {"notes": ["Perturbation theory here doesn't take r²SCAN+U with spin, so the crystal was relaxed again in PBEsol+U, with a U of 3.9 eV on Mn and 6.2 eV on W. These results are for that crystal, and the structure that is given is the one from which it began. The new cell is 1.4% smaller, and its gap on the k-mesh is 2.50 eV.", "The Born charges, as means over directions and each element's atoms, are 2.86 for Ba, 3.07 for Mn, 7.16 for W and −2.66 for O. A flat surface's strongest phonon polariton, at which the permittivity is −1, lies at 680 cm⁻¹."]}, "run_times": {"this_property": ["PBEsol+U single point, 2 runs (20 atoms, spin-polarised): 12 s (32 k-points) and 32 s (196 k-points) on 4 vCPUs (AMD EPYC).", "PBEsol+U relaxation (20 atoms, 32 k-points, spin-polarised, 5 steps): 33 s on 4 vCPUs (AMD EPYC).", "PBEsol+U single point with band energies, 2 runs (20 atoms, 196 k-points, spin-polarised): 12 s (bands at 40 k-points) and 13 s (bands at 21 k-points) on 16 vCPUs (AMD EPYC).", "PBEsol+U DFPT Γ-point phonons, permittivity and Born charges with their ground state (20 atoms, 64 k-points, 128-point k-mesh for the field's response in a reduced basis, spin-polarised): 6.9 min on 16 vCPUs (AMD EPYC).", "Together these used 2.0 vCPU-hours."]}}